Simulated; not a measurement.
{"formula": "(C2H6OS)(CH2Cl2)", "space_group": "P-1", "property": "effective masses", "method": {"name": "r²SCAN+rVV10 without spin–orbit coupling or phonons, as the bare bands' conductivity masses, averaged over each edge's carriers at 300 K", "program": "The DFT code and BoltzTraP2 26.3.1"}, "notes": ["A carrier's mass is the harmonic mean over directions.", "The distance to the next band is the least at one k-point, among the states within 0.1 eV of the edge.", "Coordinates of k are in the reciprocal axes of the conventional cell.", "The remaining notes are on the crystal's structure and ground state.", "In a crystal of molecules, the gap in r²SCAN+rVV10 was typically 35 to 45% narrower than by G₀W₀ in our tests."], "caution": "Some of these results are doubtful; see the notes after them.", "values": {"electron_mass_mₑ": 2.3, "electron_masses_by_direction_mₑ": {"at 3° from a": 1.0, "at 9° from the normal to the ab plane": 4.3, "at 4° from the normal to the ac plane": 11}, "electron_density_of_states_mass_mₑ": 4.3, "effective_density_of_conduction_states_at_300_K_per_cm3": 2.2e+20, "conduction_bottom_at": "near k = (0.08, −0.33, 0.24)", "distance_to_the_next_conduction_band_eV": 0.25, "hole_mass_mₑ": 11, "hole_masses_by_direction_mₑ": {"at 20° from [1−10]": 6.8, "at 16° from c": 13, "at 5° from [110]": 22}, "hole_density_of_states_mass_mₑ": 11, "effective_density_of_valence_states_at_300_K_per_cm3": 9.7e+20, "valence_top_at": "near k = (−0.17, 0.39, 0.25)", "distance_to_the_next_valence_band_eV": 0.01}, "structure": {"cell": {"a": 6.628, "b": 7.522, "c": 7.705, "alpha": 80.47, "beta": 79.09, "gamma": 65.64}, "sites": [["C", "2i", 0.0395, 0.4226, 0.2775], ["C", "2i", 0.2345, 0.0318, 0.8546], ["C", "2i", 0.4052, 0.47, 0.325], ["H", "2i", 0.0523, 0.44, 0.6619], ["H", "2i", 0.0568, 0.5963, 0.8131], ["H", "2i", 0.0837, 0.2973, 0.3781], ["H", "2i", 0.1136, 0.154, 0.9261], ["H", "2i", 0.2924, 0.8929, 0.9365], ["H", "2i", 0.2861, 0.605, 0.3804], ["H", "2i", 0.4355, 0.3439, 0.4248], ["H", "2i", 0.438, 0.5173, 0.7339], ["O", "2i", 0.2226, 0.6181, 0.0281], ["S", "2i", 0.2924, 0.429, 0.1484], ["Cl", "2i", 0.0965, 0.0045, 0.6891], ["Cl", "2i", 0.47, 0.0876, 0.7574]], "relaxed_in": "r²SCAN+rVV10", "starting_structure": "a measured one from the Crystallography Open Database"}, "ground_state": {"method": "r²SCAN+rVV10", "program": "dft", "energy_above_hull_meV_per_atom": 179, "magnetic_order": "none"}, "notes_on_the_results": {"notes": ["The remaining notes are on the crystal's structure and ground state.", "Its volume ends 7% smaller than in the measured structure from which it began. The calculation leaves out thermal and zero-point expansion."], "on_the_method": {"known_error": "We have no test on crystals of molecules or on bands as narrow as its holes', whose masses depend strongly on the functional, and whose real carriers often hop as small polarons."}}, "run_times": {"this_property": ["r²SCAN+rVV10 single point with band energies, 6 runs (30 atoms, 36 k-points): from 5 s (bands at 2 k-points) to 18 s (bands at 320 k-points) on 16 vCPUs (AMD EPYC), summing to 80 s.", "BoltzTraP2, band interpolation and Boltzmann transport (30 atoms, 4 bands, 606 irreducible k-points): 9 s on 4 vCPUs (AMD EPYC).", "Together these used 22 vCPU-minutes."]}}